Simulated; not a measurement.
{"formula": "Zr3Rh2Cu", "space_group": "Cmmm", "property": "plasma frequency and Fermi velocity", "method": {"name": "r²SCAN", "program": "The DFT code and BoltzTraP2 26.3.1", "known_error": "In our tests on 28 metals, its plasma frequencies missed the measured ones by 13% in the median and were mostly too high, most of all in the magnets Fe and FeSn, at 1.7 and 2.6 times the measured."}, "notes": ["BoltzTraP2 interpolated the bands from 822 irreducible k-points. The sums over the Fermi surface are at 300 K, without spin–orbit coupling. The plasma frequency is Drude's, unscreened. All electrons are taken to have one mean free path λ, which isn't calculated. Correlations that make electrons heavier are left out."], "structure": {"cell": {"a": 4.575, "b": 13.891, "c": 3.31}, "sites": [["Zr", "2a", 0, 0, 0], ["Zr", "4i", 0, 0.3349, 0], ["Rh", "4j", 0, 0.1675, 0.5], ["Cu", "2c", 0.5, 0, 0.5]], "relaxed_in": "r²SCAN", "starting_structure": "a calculated one from the Alexandria database"}, "values": {"plasma_frequency_eV": 4.98, "rms_fermi_velocity_1e5_m_per_s": 4.75, "resistivity_times_mean_free_path_1e-16_ohm_m2": 9.78, "lowest_plasma_frequency_eV": 4.05, "highest_plasma_frequency_eV": 5.84, "resistivity_times_mean_free_path_along_best_axis_1e-16_ohm_m2": 7.11, "resistivity_times_mean_free_path_along_worst_axis_1e-16_ohm_m2": 14.7}, "ground_state": {"method": "r²SCAN", "program": "dft", "energy_above_hull_meV_per_atom": 57, "magnetic_order": "none"}, "notes_on_the_results": {"notes": ["The plasma frequency is 5.84 eV along c, 4.89 along a and 4.05 along b, with a root mean square of 4.98. On their own k-mesh, these sums have 0.74 states per eV and atom at the Fermi level.", "The resistivity times λ is 7.11 × 10⁻¹⁶ Ω m² along c, 10.2 along a and 14.7 along b, with a harmonic mean of 9.78."]}, "run_times": {"this_property": ["r²SCAN single point with band energies (6 atoms, 384 k-points, bands at 132 k-points): 15 s on 4 vCPUs (AMD EPYC).", "r²SCAN single point with band energies, 4 runs (6 atoms, 384 k-points): from 7 s (bands at 318 k-points) to 11 s (bands at 822 k-points) on 16 vCPUs (AMD EPYC), summing to 35 s.", "BoltzTraP2, band interpolation and Boltzmann transport, 3 runs (6 atoms, 6 bands): from 6 s (132 irreducible k-points) to 9 s (822 irreducible k-points) on 4 vCPUs (AMD EPYC), summing to 21 s.", "Together these used 12 vCPU-minutes."]}}